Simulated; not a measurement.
{"formula": "RhPd2Ga3", "space_group": "P4/mmm", "property": "optical response and colour of a metal", "method": {"name": "r²SCAN", "program": "dft", "known_error": "In our tests on 21 metals, its reflectance near 633 nm missed the measured one by 4 percentage points in the median, but by 19 to 28 in copper, TiN and AuAl₂, and in an earlier test by 38 in VN."}, "notes": ["The spectrum is that of independent particles, without local fields or spin–orbit coupling. The free electrons' damping isn't calculated, but taken as 0.1 eV. The transitions between bands are smeared by 0.1 eV, and their lifetimes, which would smooth peaks and dips, are left out.", "A reflectance is a flat surface's at normal incidence, and the colour is that of its mirror reflection in daylight. They and ε are means over polarisations. The film is free-standing and has that mean ε, and the sunlight is AM1.5G. The sphere is far smaller than the wavelength, and a value for a range is a mean over photon energy. The dip is the lowest clear local minimum from 390 to 750 nm, and its place is only rough.", "The lowest plasmon is taken as the first energy at which ε₁ rises through zero with an ε₂ under 2, or under 5 if that zero is sharp. The strongest peak of energy loss can lie far higher. Over 8 eV ε₁ often grazes zero, so the plasmon can be many eV wide, and another zero could have counted. Its energy hasn't been tested against measurement."], "structure": {"cell": {"a": 2.97, "c": 9.682}, "sites": [["Rh", "1a", 0, 0, 0], ["Pd", "2g", 0, 0, 0.3275], ["Ga", "1d", 0.5, 0.5, 0.5], ["Ga", "2h", 0.5, 0.5, 0.16]], "relaxed_in": "r²SCAN", "starting_structure": "a calculated one from the Alexandria database"}, "values": {"unscreened_plasma_energy_of_free_electrons_eV": 5.84, "least_unscreened_plasma_energy_over_polarisations_eV": 5.77, "polarisation_of_plasmon_and_onset": "none, as they are those of the mean ε", "lowest_plasmon_eV": 18.22, "interband_onset_eV": null, "reflectance_percent": {"450 nm": 40, "550 nm": 48, "633 nm": 58, "650 nm": 59}, "permittivity_at_633_nm": {"ε1": -5.8, "ε2": 11}, "dip_in_reflectance": {"wavelength_nm": 460, "reflectance_percent": 40}, "interband_ε2": {"0.5 eV": 56, "0.75 eV": 38, "1 eV": 35, "1.25 eV": 23, "1.5 eV": 14, "2 eV": 10, "3 eV": 11, "5 eV": 6.3}, "plasmonic_quality_−ε1/ε2_at_633_nm": 0.52, "colour_CIELAB": {"L*": 75, "a*": 6, "b*": 9, "C*": 10}, "sunlight_absorbed_by_an_opaque_piece_percent": 37, "daylight_through_a_10_nm_film_percent": 40, "width_of_hyperbolic_range_eV": 0.0, "absorption_of_a_small_sphere_in_water_um2_per_um3": {"400 to 700 nm": 22, "700 to 1350 nm": 5.3}, "mean_interband_ε2_from_800_to_2500_nm": 32}, "ground_state": {"method": "r²SCAN", "program": "dft", "energy_above_hull_meV_per_atom": 77, "magnetic_order": "none"}, "notes_on_the_results": {"notes": ["The free electrons' plasma energy is 5.84 eV (5.8 across c and 6.0 along c). The mean ε₁ first rises through zero at 2.51 eV, but with an ε₂ of 9.6 that is too damped to count as a plasmon. The lowest zero that is sharp, or has little loss, is the plasmon at 18.22 eV.", "Up to 8 eV, the mean ε₂ of the transitions between bands has a local peak of 9.9 at 6.6 eV. It is already over 1 at 0.3 eV, the lowest energy that is looked at, so no onset is given. A clear window, in which it stays under 1 just above the plasmon, is looked for only where the plasmon lies under 5 eV.", "At 633 nm, by axis, ε is −4.3 + 12i across c and −8.8 + 9.6i along c. Depending on the polarisation, it reflects 54% across c and 66% along c, a contrast of 12 points.", "Between 0.5 and 5 eV, a small sphere of it in water absorbs with its most prominent peak at 4.56 eV, where its cross-section for each volume is 44 μm² per μm³ and ε is 0.97 + 6.9i for the polarisation that absorbs most. The sphere's plasmon needs ε₁ near −3.5 and a small ε₂.", "From 2.79 eV to 3.81 eV, ε₁ is negative for one polarisation and positive for another, and that is the widest of several such stretches. But to count as hyperbolic it has to be larger in size than ε₂ in both, and no such range is 0.05 eV wide. Within that stretch it comes nearest at 2.96 eV, where ε is 1.7 + 11i across c and −1.9 + 12i along c."]}, "run_times": {"this_property": ["r²SCAN single point with independent-particle optics (6 atoms, 726 k-points, 363-point k-mesh for the optics, 89 bands, k·p interpolation between the k-points): 53 s on 4 vCPUs (AMD EPYC)."]}}